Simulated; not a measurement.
{"reaction": "[InEt]2 → 2 InEt", "what": "Splitting the dimer of ethylindium, in the gas", "ligands": {"Et": "ethyl"}, "about": "Each species is calculated as one uncharged molecule in vacuum, in its lowest form found, whatever its form in a real solid, liquid or vapour. Molecules are chosen to fill series, and some have never been made.", "series": ["Splitting the dimer of MEt, in the gas", "Splitting the dimer of InZ, in the gas"], "method": {"program": "The DFT code, in Gaussian basis sets, with all electrons and scalar relativity (X2C).", "structures": "Shapes, conformers and spins were searched with the learned potential OrbMol-v2. The lowest few of each spin were then relaxed in PBE0-D3(BJ), which also gave the harmonic vibrations. That used x2c-TZVPPall on C and H, and the energies' basis on other atoms.", "energies": "Single points on those structures, each with a search for lower electronic states, in x2c-TZVPPall (quadruple zeta from K on) with added diffuse functions, and with no counterpoise correction. Open shells are unrestricted, and so is a singlet where that lowers it. Each species has the spin that is lowest in ωB97M-V, which is the main method. ωB97M(2) is a double hybrid.", "CCSD(T)": "On restricted Hartree–Fock orbitals, in x2c-TZVPPall, plus MP2's change on going to x2c-QZVPPall with added diffuse functions. Hf to Hg instead have cc-pwCVTZ-PP and cc-pwCVQZ-PP, with core potentials. The valence is correlated, with any shells just under it, and the rest is frozen. It isn't extrapolated to a complete basis.", "thermal_terms": "An ideal gas at 1 bar, of rigid rotors with PBE0-D3(BJ)'s unscaled harmonic vibrations. The entropy of modes under about 100 cm⁻¹ is damped by Grimme's formula. Only one conformer counts, so entropies and free energies of floppy molecules are rough. All the methods share these terms, and the spin–orbit shift.", "charges_and_bond_orders": "Intrinsic charges and spin populations come from the DFT code's own form of intrinsic atomic orbitals, and bond orders are Wiberg–Mayer indices in similar orbitals.", "spin_orbit_coupling": "Its shift is that of self-consistent two-component PBE0, in a triple-zeta basis with spin–orbit core potentials on heavy atoms. A light degenerate radical has its first-order lowering instead, and a free F, Cl or Br atom has its hydride's shift plus that lowering (an atom's from the DFT code's built-in PBE atom)."}, "check_against_measurements": "On 20 measured enthalpies of splitting dimers (halides of Li, Na, K, Al, Ga, In, Sn and Fe, and Al2Me6), ωB97M-V is off by a mean of 5 kJ/mol (3.1%), and passes the marks that were set beforehand. Its changes between like molecules are 14% off, and 28 of the 28 clear ones have the right sign. The other methods' mean errors are PBE0-D3(BJ) 3.7%, r²SCAN-D4 3.7%, ωB97M(2) 2.9%, CCSD(T) 1.5% on 12. CCSD(T)'s leaves out 2 cases with a free Cu atom or opposed spins, withheld by a rule made after this check showed that such values can be far off.", "check_of_the_search": "Of 139 random reactions that were searched again, with 2.5 times the effort and other random starts, 0 of 263 species and 2 of 32 saddles came out over 4 kJ/mol lower. The largest fall in a barrier was 41 kJ/mol (13%). The reaction enthalpies moved by a mean of 0.1 kJ/mol (0.04%). That leaves out 1 whose repeat hadn't ended.", "products_less_reactants": {"enthalpy_at_298_K_kJ_per_mol": {"ωB97M-V": 36.0, "PBE0-D3(BJ)": 43.9, "r²SCAN-D4": 56.2, "ωB97M(2)": 38.3, "CCSD(T)": 37.4}, "agreement": "The 5 values agree on its sign. They span 20 kJ/mol, or 56% of ωB97M-V's.", "its_parts_kJ_per_mol": {"ωB97M-V electronic energy": 42.6, "spin–orbit shift": -0.5, "PBE0-D3(BJ) zero-point energy": -4.0, "heating to 298 K": -2.1}, "PBE0-D3(BJ)_entropy_at_298_K_J_per_mol_K": 153, "ωB97M-V_Gibbs_energy_at_1_bar_kJ_per_mol": {"298 K": -10, "500 K": -44, "700 K": -78}, "D3(BJ)_dispersion's_part_of_PBE0's_value_kJ_per_mol": 10.1}, "ceilings_on_the_rate": {"method": "A rough ceiling, as no path was searched: the equilibrium constant, times the rate at which the two products would rejoin if every collision of hard spheres 5 Å across did so, and at most kT/h. A barrier to rejoining, a change of spin or the need to line up makes the real rate lower, perhaps by powers of ten. It's the forward rate alone, in the high-pressure limit, so a small molecule at a reactor's pressure can be far slower, and a surface far faster. The rates aren't checked against measurements, and an error of 10 kJ/mol changes one 8-fold at 300 °C. The methods share their entropies, whose error can be tenfold too, and isn't in the spread.", "200 °C": {"log10_of_the_rate_per_s": {"ωB97M-V": 13.0, "PBE0-D3(BJ)": 12.8, "r²SCAN-D4": 11.5, "ωB97M(2)": 13.0, "CCSD(T)": 13.0}, "spread_across_methods_in_powers_of_ten": 1.5, "at the cap that kT/h sets": ["ωB97M-V", "ωB97M(2)", "CCSD(T)"]}, "300 °C": {"log10_of_the_rate_per_s": {"ωB97M-V": 13.1, "PBE0-D3(BJ)": 13.1, "r²SCAN-D4": 12.6, "ωB97M(2)": 13.1, "CCSD(T)": 13.1}, "spread_across_methods_in_powers_of_ten": 0.4, "at the cap that kT/h sets": ["ωB97M-V", "PBE0-D3(BJ)", "ωB97M(2)", "CCSD(T)"]}, "400 °C": "In every method it's at the cap that kT/h sets, 10^13.1 per s, so the energies don't limit it."}, "species": [{"species": "[InEt]2", "name": "ethylindium dimer", "formula": "C4H10In2", "spin": "singlet", "starts_relaxed": {"by the learned potential": 48, "by DFT, until clearly higher": 5}, "in_PBE0-D3(BJ)": {"bonds_to_the_centre": [{"ligand": "Et", "count": 1, "binds": "bridging", "distances_Å": {"In–C": [2.44, 2.727]}, "sum_of_those_bonds'_orders": 0.89, "ligand's_intrinsic_charge_e": -0.34}, {"ligand": "Et", "count": 1, "distances_Å": {"In–C": 2.223}, "bond_order": 0.8, "relaxed_force_constant_N_per_m": 137, "ligand's_intrinsic_charge_e": -0.33}], "distance_between_the_centres_Å": 2.97, "bond_order_between_the_centres": 0.75, "centre's_charge_e": {"intrinsic": 0.2, "Bader": 0.41}, "dipole_moment_D": 0.59, "highest_filled_level_eV": -5.22, "orbital_gap_eV": 3.08, "zero_point_energy_kJ_per_mol": 332.7, "entropy_at_298_K_J_per_mol_K": 458, "strongest_harmonic_infrared_bands_[cm⁻¹,km/mol]": [[171, 45], [536, 105], [3017, 71], [3040, 59], [3101, 47]], "atoms_Å": "In 0.000 0.000 0.000; C -3.190 -0.056 -0.282; C -2.170 1.075 -0.297; H -3.506 -0.323 0.735; H -4.109 0.182 -0.830; H -2.794 -0.977 -0.725; H -2.598 1.987 0.133; H -1.917 1.351 -1.326; In -1.527 0.979 2.352; C -3.034 3.718 2.635; C -3.283 2.235 2.882; H -2.812 3.926 1.584; H -3.900 4.334 2.901; H -2.190 4.096 3.219; H -4.134 1.878 2.294; H -3.522 2.049 3.933"}}, {"species": "InEt", "name": "ethylindium", "formula": "C2H5In", "spin": "singlet", "spins_tried": ["singlet", "triplet"], "starts_relaxed": {"by the learned potential": 22, "by DFT, until clearly higher": 6}, "in_PBE0-D3(BJ)": {"bonds_to_the_centre": [{"ligand": "Et", "count": 1, "distances_Å": {"In–C": 2.249}, "bond_order": 0.85, "relaxed_force_constant_N_per_m": 137, "ligand's_intrinsic_charge_e": -0.39}], "centre's_charge_e": {"intrinsic": 0.39, "Bader": 0.5}, "dipole_moment_D": 0.2, "highest_filled_level_eV": -5.18, "orbital_gap_eV": 3.66, "zero_point_energy_kJ_per_mol": 164.4, "entropy_at_298_K_J_per_mol_K": 306, "strongest_harmonic_infrared_bands_[cm⁻¹,km/mol]": [[406, 63], [920, 17], [3009, 120], [3063, 38], [3080, 70]], "atoms_Å": "In 0.000 0.000 0.000; C -1.044 1.666 -2.484; C 0.227 0.957 -2.023; H -1.892 0.978 -2.555; H -1.343 2.460 -1.792; H -0.940 2.135 -3.468; H 1.067 1.661 -1.981; H 0.519 0.183 -2.742"}}], "notes_on_the_results": {"remarks": ["The dimer is bridged by 1 Et."]}, "run_times": ["search over shapes, conformers and spins, with the learned potential OrbMol-v2, 2 runs (8 to 16 atoms): 21 to 99 s each on 4 vCPUs (AMD EPYC).", "PBE0-D3(BJ) relaxations and vibrations, in the DFT code (16 atoms): 368 s on 8 vCPUs (AMD EPYC).", "single points in four functionals, with PBE0's charges and bond orders, in the DFT code (16 atoms): 201 s on 8 vCPUs (AMD EPYC).", "PBE0-D3(BJ) relaxations and vibrations, in the DFT code (8 atoms): 223 s on 4 vCPUs (AMD EPYC).", "single points in four functionals, with PBE0's charges and bond orders, in the DFT code (8 atoms): 101 s on 4 vCPUs (AMD EPYC).", "PBE0 single points without and with spin–orbit coupling, in the DFT code (16 atoms): 17 s on 8 vCPUs (AMD EPYC).", "CCSD(T) in a triple-zeta basis, and MP2 in a quadruple-zeta one, in the DFT code (16 atoms): 278 s on 16 vCPUs (AMD EPYC).", "PBE0 single points without and with spin–orbit coupling, in the DFT code (8 atoms): 12 s on 4 vCPUs (AMD EPYC).", "CCSD(T) in a triple-zeta basis, and MP2 in a quadruple-zeta one, in the DFT code (8 atoms): 23 s on 8 vCPUs (AMD EPYC)."]}